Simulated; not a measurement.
{"formula": "CePdIn4", "space_group": "Cmcm", "property": "surface energy and work function", "of": {"face": "(0 0 1)", "terminations": ["In, with In at 0.35 Å and CePdIn at 1.83 Å beneath it as cut", "In, with CePdIn at 1.48 Å beneath it as cut"]}, "method": {"name": "r²SCAN on a slab", "program": "dft", "known_error": "In our r²SCAN tests on four faces of Fe and Ni, work functions were 0.25 to 1.0 eV too low, and Fe's mean surface energy matched measurement; other magnets' are untested."}, "notes": ["The slab was started in the crystal's magnetic order, and no other was tried at the face.", "Its f electrons can settle in other orbitals than the crystal's, which isn't checked directly. In our tests that moved a metal's surface energy by about 0.1 J/m², and made an oxide's far too high.", "The surface stress is rough: in our test on one face of a metal, it went from 0.8 to 1.9 N/m with the mesh and the thickness.", "The moments are sizes, for each element's outermost atoms, however deep those lie. Each is within a sphere whose radius is about 0.4 of its atom's shortest bond, so a change in that bond at the face changes the value by that alone.", "The cut breaks 20.5 Ce–In (3.35 to 3.75 Å), 15.4 In–In (3.16 to 3.66 Å) and 5.1 Pd–In (2.69 Å) bonds per nm², for the two new faces together.", "The slab's two sides differ, so its energy and stress are their means, and any pair of numbers is in the order of the terminations.", "The slab is bare and stoichiometric. A learned potential (PET-OMat) chose its cut and starting positions, from which r²SCAN relaxed it, with its middle held. A reconstruction may have been missed, and no other thickness was tried.", "The remaining notes are on the crystal's structure and ground state.", "r²SCAN leaves the 4f electron of trivalent Ce at the Fermi level, which can make an insulator a metal. A partly filled 4f shell has several states in r²SCAN, and a calculation can end in one that is up to 0.1 eV per atom above the lowest.", "r²SCAN can give a metal moments that are too large, or that the real one lacks, and can choose the wrong order."], "caution": "The crystal's structure or ground state is in some doubt; see the notes after the results.", "structure": {"cell": {"a": 4.568, "b": 17.077, "c": 7.319}, "sites": [["Ce", "4c", 0, 0.3826, 0.25], ["Pd", "4c", 0, 0.724, 0.25], ["In", "4a", 0, 0, 0], ["In", "4c", 0, 0.5695, 0.25], ["In", "8f", 0, 0.184, 0.0476]], "relaxed_in": "r²SCAN", "starting_structure": "a calculated one from the Materials Project", "slab": {"atoms": 48, "thickness_A": 14.6, "surface_cell": {"a": 8.84, "b": 9.14, "gamma": 105.0}}}, "values": {"mean_surface_energy_J_per_m2": 1.01, "work_function_eV": [4.18, 3.87], "mean_tensile_surface_stress_averaged_over_directions_N_per_m": 0.7, "outer_atoms_move_out_from_slab_middle_A": [{"In": -0.3}, {"In": 0.05}], "moment_within_spheres_of_topmost_atoms_μB": [{"Ce": 1.08}, {"Ce": 1.1}], "their_moment_within_spheres_in_the_crystal_μB": [{"Ce": 1.05}, {"Ce": 1.05}]}, "ground_state": {"method": "r²SCAN", "program": "dft", "energy_above_hull_meV_per_atom": 0, "magnetic_order": "antiferromagnetic", "kind_of_order_is_decided_in_this_method": false}, "notes_on_the_results": {"notes": ["Another cut of this face gives 1.01 J/m².", "Another cut of this face gives 1.0 J/m².", "The remaining notes are on the crystal's structure and ground state.", "The magnetic order is undecided, since the states that were compared may fill their orbitals differently."]}, "run_times": {"this_property": ["The learned potential PET-OMat, first guess at the structure, which DFT may not use (24 atoms): 14 s on 4 vCPUs (AMD EPYC).", "The learned potential PET-OMat, screening and relaxations of candidate slabs, 3 runs (at most 96 atoms): from 73 s (1 face) to 5.1 min (12 faces) on 16 vCPUs, summing to 8.2 min.", "r²SCAN relaxation in a fixed cell, 6 runs (spin-polarised, cell with vacuum): from 10 min to 17 min (both of those: 48 atoms, 20 k-points, 6 steps) on 16 vCPUs (AMD EPYC), summing to 84 min.", "r²SCAN single point, 7 runs (spin-polarised): from 4.2 min (24 atoms, 378 k-points) to 33 min (48 atoms, 42 k-points, cell with vacuum) on 16 vCPUs, summing to 1.8 h.", "r²SCAN single point (24 atoms, 392 k-points, spin-polarised): 14 s on one H100 GPU.", "r²SCAN single point (48 atoms, 42 k-points, spin-polarised, cell with vacuum): 6.9 min on 32 vCPUs (AMD EPYC).", "Together these used 57 vCPU-hours and 14 s of an H100.", "These runs were for 6 cuts of its faces together."]}}